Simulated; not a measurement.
{"formula": "ScRh2In", "space_group": "P4/mmm", "property": "optical response and colour of a metal", "method": {"name": "r²SCAN", "program": "dft", "known_error": "In our tests on 21 metals, its reflectance near 633 nm missed the measured one by 4 percentage points in the median, but by 19 to 28 in copper, TiN and AuAl₂, and in an earlier test by 38 in VN."}, "notes": ["The spectrum is that of independent particles, without local fields or spin–orbit coupling. The free electrons' damping isn't calculated, but taken as 0.1 eV. The transitions between bands are smeared by 0.1 eV, and their lifetimes, which would smooth peaks and dips, are left out.", "A reflectance is a flat surface's at normal incidence, and the colour is that of its mirror reflection in daylight. They and ε are means over polarisations. The film is free-standing and has that mean ε, and the sunlight is AM1.5G. The sphere is far smaller than the wavelength, and a value for a range is a mean over photon energy.", "The lowest plasmon is taken as the first energy at which ε₁ rises through zero with an ε₂ under 2, or under 5 if that zero is sharp. The strongest peak of energy loss can lie far higher. Over 8 eV ε₁ often grazes zero, so the plasmon can be many eV wide, and another zero could have counted. Its energy hasn't been tested against measurement."], "values": {"unscreened_plasma_energy_of_free_electrons_eV": 2.53, "least_unscreened_plasma_energy_over_polarisations_eV": 2.29, "polarisation_of_plasmon_and_onset": "along c", "lowest_plasmon_eV": 12.42, "interband_onset_eV": 0.41, "reflectance_percent": {"450 nm": 52, "550 nm": 53, "633 nm": 52, "650 nm": 53}, "permittivity_at_633_nm": {"ε1": 2.2, "ε2": 21}, "interband_ε2": {"0.5 eV": 17, "0.75 eV": 45, "1 eV": 59, "1.25 eV": 36, "1.5 eV": 26, "2 eV": 20, "3 eV": 11, "5 eV": 11}, "colour_CIELAB": {"L*": 78, "a*": -2, "b*": 1, "C*": 2}, "sunlight_absorbed_by_an_opaque_piece_percent": 44, "daylight_through_a_10_nm_film_percent": 22, "width_of_hyperbolic_range_eV": 0.0, "absorption_of_a_small_sphere_in_water_um2_per_um3": {"400 to 700 nm": 15, "700 to 1350 nm": 4.4}, "mean_interband_ε2_from_800_to_2500_nm": 40}, "structure": {"cell": {"a": 4.387, "c": 3.389}, "sites": [["Sc", "1a", 0, 0, 0], ["Rh", "2e", 0, 0.5, 0.5], ["In", "1c", 0.5, 0.5, 0]], "relaxed_in": "r²SCAN", "starting_structure": "a calculated one from the Open Quantum Materials Database"}, "ground_state": {"method": "r²SCAN", "program": "dft", "energy_above_hull_meV_per_atom": 13, "magnetic_order": "none"}, "notes_on_the_results": {"notes": ["The free electrons' plasma energy is 2.53 eV (2.3 across c and 3.0 along c). The plasmon is given for light polarised along c, where the crystal conducts best. That polarisation's ε₁ first rises through zero at 0.39 eV, but with an ε₂ of 14 that is too damped to count as a plasmon. The lowest zero that is sharp, or has little loss, is the plasmon at 12.42 eV.", "Up to 8 eV, the mean ε₂ of the transitions between bands has local peaks of 59 at 1.0 eV and 17 at 4.4 eV. For light polarised along c, the ε₂ of the transitions between bands first reaches 1 at 0.41 eV. A clear window, in which it stays under 1 just above the plasmon, is looked for only where the plasmon lies under 5 eV.", "At 633 nm, depending on the polarisation, it reflects 55% across c and 46% along c, a contrast of 10 points by the unrounded values.", "Between 0.5 and 5 eV, a small sphere of it in water absorbs with its most prominent peak at 3.16 eV, where its cross-section for each volume is 29 μm² per μm³ and ε is −0.91 + 11i for the polarisation that absorbs most. By 5 eV that cross-section has risen further, to 51. The sphere's plasmon needs ε₁ near −3.5 and a small ε₂.", "From 2.22 eV to 2.71 eV, ε₁ is negative for one polarisation and positive for another, and that is the widest of several such stretches. But to count as hyperbolic it has to be larger in size than ε₂ in both, and no such range is 0.05 eV wide. Within that stretch it comes nearest at 2.54 eV, where ε is −2.3 + 17i across c and 3.0 + 22i along c.", "The remaining notes are on the crystal's structure and ground state.", "The crystal lies 13 meV per atom above another structure of this formula, one from the Materials Project in space group Fm-3m."]}, "run_times": {"this_property": ["r²SCAN single point with independent-particle optics (4 atoms, 882 k-points, 441-point k-mesh for the optics, 66 bands, k·p interpolation between the k-points): 21 s on 4 vCPUs (AMD EPYC)."]}}